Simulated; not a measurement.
{"formula": "Ba2CaReO6", "space_group": "Fm-3m", "property": "magnetic moments under pressure", "method": {"name": "r²SCAN, from cells of slightly less and more volume with the shape and atoms relaxed, at 0 K", "program": "dft", "known_error": "In our tests of r²SCAN on three strongly magnetic metals, the net moment's fall with pressure was within 12% of the measured one in two of them, but three times too small in YFe₂, and in 29 crystals whose d ln m/d ln V was 1 or more, another meta-GGA found no magnetic order in half, and typically differed by a factor of two in the rest."}, "notes": ["The values leave out spin–orbit coupling.", "The remaining notes are on the crystal's structure and ground state.", "Without a U, r²SCAN can turn an insulating oxide or halide with moments into a metal.", "The magnetic orders were compared without spin–orbit coupling, which is strong on Re, and can change which is lowest.", "r²SCAN can give a metal moments that are too large, or that the real one lacks, and can choose the wrong order."], "caution": "The crystal's structure or ground state is in some doubt; see the notes after the results.", "values": {"log_moment_slope_with_log_volume": 0.08, "hydrostatic_bulk_modulus_GPa": 125}, "structure": {"cell": {"a": 8.373}, "sites": [["Ba", "8c", 0.25, 0.25, 0.25], ["Ca", "4a", 0, 0, 0], ["Re", "4b", 0.5, 0.5, 0.5], ["O", "24e", 0.2712, 0, 0]], "relaxed_in": "r²SCAN", "starting_structure": "a measured one from the Crystallography Open Database"}, "ground_state": {"method": "r²SCAN", "program": "dft", "energy_above_hull_meV_per_atom": 0, "magnetic_order": "ferromagnetic"}, "notes_on_the_results": {"notes": ["With 2% less and more volume (steps of 0.02 in ln V), and the shape and atoms relaxed, in the same magnetic order, the pressure changes by +2.63 and −2.38 GPa, which is a bulk modulus of 125 GPa.", "The integral of the spin density's size, which is 0.11 μB per atom, changes by −0.15% when squeezed and by +0.15% when stretched, so d ln m/d ln V is 0.08. The net moment doesn't change.", "The remaining notes are on the crystal's structure and ground state.", "The Re ions lie on a symmetry axis and, by a rough count from the net moment, may have their d level partly filled. Uniform strains that split it led to no clearly lower state, but no run started from a Jahn–Teller distortion that alternates from ion to ion. So r²SCAN could have missed a gap that needs such a distortion, or an order of the orbitals or charges."]}, "run_times": {"this_property": ["r²SCAN relaxation in a fixed cell, 3 runs (10 atoms, 9×9×9 k-mesh, spin-polarised): from 10 s (1 step) to 13 s (3 steps) on 16 vCPUs (AMD EPYC), summing to 33 s."]}}